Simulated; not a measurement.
{"formula": "LaNbO4", "space_group": "Cmc2_1", "property": "infrared spectrum", "method": {"name": "r²SCAN, from the harmonic vibrations at Γ and the Born charges", "program": "dft", "known_error": "In our tests of r²SCAN on 200 measured infrared and Raman lines of 41 crystals, half of the frequencies were within 1.6% and nine in ten within 7%, soft ones worst, but no intensity was compared with a measurement."}, "notes": ["By symmetry, the optical modes are 6A2, seen in Raman spectra alone; and 11A1 + 5B1 + 11B2, seen in both Raman and infrared spectra.", "Only a few kinds of bond are examined in naming a mode's motion, so it may also stretch others.", "The lines are at their harmonic, transverse frequencies. Stability away from Γ wasn't calculated. Intensities are areas, averaged over directions and for a mole of the formula as it's written. A relative one has the largest as 100, and is null where symmetry forbids the line. Brackets give the direction of the field that is absorbed. Only the main shares of the kinetic energy are given.", "The remaining notes are on the crystal's structure and ground state.", "In a wide-gap oxide of Ti, V, Nb, Ta, Mo or W, the gap in r²SCAN is typically 0 to 15% below the measured edge of absorption, by our tests."], "caution": "Some of these results are doubtful; see the notes after them.", "values": {"infrared_active_lines": 27, "strongest_line_cm-1": 44, "its_intensity_km_per_mol": 1814, "total_intensity_km_per_mol": 9834, "highest_polar_longitudinal_frequency_cm-1": 838, "lines": [{"frequency_cm-1": 13, "symmetry": "A2", "relative_intensity": null, "raman_active": true, "kinetic_energy": "Nb 90%"}, {"frequency_cm-1": 44, "symmetry": "B1 (∥ a)", "relative_intensity": 100, "raman_active": true, "kinetic_energy": "Nb 59%, O 34%", "motion": "stretches Nb–O"}, {"frequency_cm-1": 80, "symmetry": "B2 (∥ b)", "relative_intensity": 19, "raman_active": true, "kinetic_energy": "La 45%, O 36%, Nb 18%"}, {"frequency_cm-1": 93, "symmetry": "A1 (∥ c)", "relative_intensity": 0, "raman_active": true, "kinetic_energy": "La 93%"}, {"frequency_cm-1": 109, "symmetry": "A2", "relative_intensity": null, "raman_active": true, "kinetic_energy": "La 89%"}, {"frequency_cm-1": 130, "symmetry": "B1 (∥ a)", "relative_intensity": 44, "raman_active": true, "kinetic_energy": "O 49%, La 42%"}, {"frequency_cm-1": 138, "symmetry": "B2 (∥ b)", "relative_intensity": 8, "raman_active": true, "kinetic_energy": "La 45%, O 29%, Nb 26%"}, {"frequency_cm-1": 141, "symmetry": "A1 (∥ c)", "relative_intensity": 9, "raman_active": true, "kinetic_energy": "O 42%, La 33%, Nb 25%"}, {"frequency_cm-1": 164, "symmetry": "B2 (∥ b)", "relative_intensity": 9, "raman_active": true, "kinetic_energy": "La 53%, O 34%"}, {"frequency_cm-1": 174, "symmetry": "A1 (∥ c)", "relative_intensity": 13, "raman_active": true, "kinetic_energy": "O 42%, Nb 41%, La 17%"}, {"frequency_cm-1": 225, "symmetry": "A2", "relative_intensity": null, "raman_active": true, "kinetic_energy": "O 98%"}, {"frequency_cm-1": 238, "symmetry": "B2 (∥ b)", "relative_intensity": 9, "raman_active": true, "kinetic_energy": "O 75%, Nb 22%"}, {"frequency_cm-1": 256, "symmetry": "A1 (∥ c)", "relative_intensity": 0, "raman_active": true, "kinetic_energy": "O 96%"}, {"frequency_cm-1": 266, "symmetry": "B2 (∥ b)", "relative_intensity": 2, "raman_active": true, "kinetic_energy": "O 83%, Nb 16%"}, {"frequency_cm-1": 275, "symmetry": "A1 (∥ c)", "relative_intensity": 21, "raman_active": true, "kinetic_energy": "O 84%, Nb 16%"}, {"frequency_cm-1": 293, "symmetry": "B1 (∥ a)", "relative_intensity": 24, "raman_active": true, "kinetic_energy": "O 96%"}, {"frequency_cm-1": 296, "symmetry": "A1 (∥ c)", "relative_intensity": 21, "raman_active": true, "kinetic_energy": "O 75%, Nb 23%"}, {"frequency_cm-1": 313, "symmetry": "A2", "relative_intensity": null, "raman_active": true, "kinetic_energy": "O 100%"}, {"frequency_cm-1": 329, "symmetry": "A2", "relative_intensity": null, "raman_active": true, "kinetic_energy": "O 99%"}, {"frequency_cm-1": 344, "symmetry": "A1 (∥ c)", "relative_intensity": 40, "raman_active": true, "kinetic_energy": "O 62%, Nb 34%"}, {"frequency_cm-1": 363, "symmetry": "B2 (∥ b)", "relative_intensity": 49, "raman_active": true, "kinetic_energy": "O 70%, Nb 28%"}, {"frequency_cm-1": 379, "symmetry": "B1 (∥ a)", "relative_intensity": 3, "raman_active": true, "kinetic_energy": "O 100%"}, {"frequency_cm-1": 385, "symmetry": "B2 (∥ b)", "relative_intensity": 0, "raman_active": true, "kinetic_energy": "O 75%, Nb 23%"}, {"frequency_cm-1": 414, "symmetry": "A1 (∥ c)", "relative_intensity": 7, "raman_active": true, "kinetic_energy": "O 94%"}, {"frequency_cm-1": 417, "symmetry": "B2 (∥ b)", "relative_intensity": 37, "raman_active": true, "kinetic_energy": "O 98%", "motion": "stretches Nb–O"}, {"frequency_cm-1": 469, "symmetry": "A1 (∥ c)", "relative_intensity": 11, "raman_active": true, "kinetic_energy": "O 98%", "motion": "stretches Nb–O"}, {"frequency_cm-1": 503, "symmetry": "B2 (∥ b)", "relative_intensity": 1, "raman_active": true, "kinetic_energy": "O 88%", "motion": "stretches Nb–O"}, {"frequency_cm-1": 524, "symmetry": "A2", "relative_intensity": null, "raman_active": true, "kinetic_energy": "O 100%", "motion": "stretches Nb–O"}, {"frequency_cm-1": 538, "symmetry": "B1 (∥ a)", "relative_intensity": 55, "raman_active": true, "kinetic_energy": "O 100%", "motion": "stretches Nb–O"}, {"frequency_cm-1": 645, "symmetry": "A1 (∥ c)", "relative_intensity": 10, "raman_active": true, "kinetic_energy": "O 93%", "motion": "stretches Nb–O"}, {"frequency_cm-1": 670, "symmetry": "B2 (∥ b)", "relative_intensity": 23, "raman_active": true, "kinetic_energy": "O 93%", "motion": "stretches Nb–O"}, {"frequency_cm-1": 737, "symmetry": "A1 (∥ c)", "relative_intensity": 18, "raman_active": true, "kinetic_energy": "O 90%", "motion": "stretches Nb–O"}, {"frequency_cm-1": 803, "symmetry": "B2 (∥ b)", "relative_intensity": 7, "raman_active": true, "kinetic_energy": "O 97%", "motion": "stretches Nb–O"}]}, "structure": {"cell": {"a": 3.947, "b": 14.639, "c": 5.682}, "sites": [["La", "4a", 0, 0.1702, 0], ["Nb", "4a", 0, 0.4148, 0.0497], ["O", "4a", 0, 0.0861, 0.5923], ["O", "4a", 0, 0.2998, 0.2585], ["O", "4a", 0, 0.3377, 0.7868], ["O", "4a", 0, 0.4682, 0.4037]], "relaxed_in": "r²SCAN", "starting_structure": "a calculated one from the Alexandria database"}, "ground_state": {"method": "r²SCAN", "program": "dft", "energy_above_hull_meV_per_atom": 33, "magnetic_order": "none"}, "notes_on_the_results": {"notes": ["The Born charges, as means over directions and each element's atoms, are 4.42 for La, 7.14 for Nb and −2.89 for O. A line's dipole needn't follow from the mean Born charges, since their principal values run from −6.32 to −1.20 for O.", "The polar mode at 44 cm⁻¹ is so soft that a small error in the forces would move it far.", "The lowest vibration at Γ, at 13 cm⁻¹, is too near zero to tell whether the crystal would distort.", "The stiffness against its softest strain is too small, or too uncertain, to tell whether the structure is mechanically stable.", "The remaining notes are on the crystal's structure and ground state.", "The crystal lies 33 meV per atom above another structure of this formula, a measured one (COD 1525401) in space group C2/c."]}, "run_times": {"this_property": ["r²SCAN DFPT Γ-point phonons, permittivity and Born charges with their ground state (12 atoms, 60 k-points, further k-points of its own for the field's response): 33 s on 16 vCPUs (Intel Xeon).", "r²SCAN DFPT Γ-point phonons with their ground state (12 atoms, 216 k-points): 54 s on 16 vCPUs (Intel Xeon).", "Together these used 23 vCPU-minutes."]}}